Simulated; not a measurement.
{"material": "amorphous SiO₂/largely crystalline HfO₂ with an oxide layer of 75% Ta and 25% Nb", "family": "dipole layers between amorphous silica and largely crystalline hafnia", "design": {"dopant": "Ta", "codopant": "Nb", "share": 25}, "added_cations_1e14_per_cm2": {"Nb": 1.81, "Ta": 5.44}, "method": "Learned potentials made this structure. NEP89 quenched the two films, and PET-MAD relaxed them, and then, with every mass set to 25 u, melted the middle of the stack at 5000 K, held it at 3200 K for 4.5 ps, cooled it to 1400 K in 9 ps and then to 100 K, and relaxed it. r²SCAN at 500 eV (PAW, Γ point, dipole correction) then relaxed it for up to 12 steps, towards 0.12 eV/Å. Atoms tagged 0 stayed where the potentials put them, and those tagged 2 moved as one body. The undoped stacks' and crystalline oxides' values were calculated beforehand in the DFT code, with the same PAW files. A threshold shift is the vacuum step of a blank, which is the same stack with a layer of HfO₂, less this stack's.", "check_against_measurements": "This method missed its check: for six elements, differences between mean shifts were 0.32 V off, where 0.25 was allowed and predicting no change gives 0.44. That supports a large change's direction, and not its size. The other quantities are unchecked. No measured shift was compared for Nb.", "limits": "There is no silicon channel, gate metal or fixed charge, and the layer was put at the interface by hand. The potentials have no explicit long-range electrostatics. PET-MAD's energies favour large dipoles more than r²SCAN's do, so it probably exaggerates differences between layers. The slab's free faces can set its gap. The melt's height is fixed by an assumed volume for each oxide, which the added thickness mostly repeats.", "note": "This is one small glass. Its step scatters from glass to glass by 0.6 to 1.2 V, depending on the layer, so only the mean of many is a prediction. A state's shares are as the DFT code divides it among the atoms, and another division would give other shares.", "zero_of_the_shifts": "The blank only adds HfO₂ to HfO₂, which should shift nothing, yet its vacuum step lies 0.26 ± 0.05 V from that of the stack with no layer, for an unknown cause. So the zero of these shifts is unsure by about that much, and those from the blank were mostly more negative than the measured ones. This layer's mean shift is negative from the blank and positive from the stack with no layer, so the calculation doesn't show which way it moves a threshold.", "threshold_shift_of_all_cells_V": {"mean": -0.196, "standard_error": 0.076, "cells": 127, "mean_from_the_stack_with_no_layer": 0.067}, "r2SCAN": {"vacuum_step_hafnia_less_silica_eV": 1.387, "slab_gap_eV": 1.565, "highest_filled_state_shares": {"O": 0.95, "Si": 0.0, "Hf": 0.05, "Ta": 0.0, "Nb": 0.0}, "lowest_empty_state_shares": {"O": 0.48, "Si": 0.52, "Hf": 0.0, "Ta": 0.0, "Nb": 0.0}, "threshold_shift_V": -2.907, "largest_force_left_eV_per_angstrom": 1.344, "dopants": {"Nb": {"effective_coordination_number": 4.47, "oxygen_bond_angstrom": 1.919, "share_of_its_oxygens_on_Si": 0.1, "share_of_its_oxygens_on_Hf": 0.6}, "Ta": {"effective_coordination_number": 5.29, "oxygen_bond_angstrom": 1.955, "share_of_its_oxygens_on_Si": 0.04, "share_of_its_oxygens_on_Hf": 0.6}}, "Si_O_Si_bridges": 46, "oxygens_on_one_Si": 3, "O_O_bonds": 0}, "structure_from_the_learned_potentials": {"cell_angstrom": [10.5, 10.5, 30.0], "elements": "O Si O Si O O O Si O O Si Si O O Si Si O Si O Si O O O O O O Si O O Si Si O Si O O O O O O O O O Si O Si Si Si Si O O O O O O O O Si Si O O O O Si Si O O Si O O O O Si O O Hf O Hf O O O O O O O Hf Hf O Hf O O O O O O O O O O O Hf O Hf O O O Hf Hf O Hf O Hf O O O O Hf O O O O O Hf Hf Hf O Hf O Hf O O O O O Hf Hf O Hf Hf Hf O Hf O Hf O Ta O O O O O O O O O O Ta Nb Ta Ta Ta O O O Nb O O Ta O O O O O", "tags": "1001101011100111000101100011100111001000000110010111100010001011001111101211211111111112221221112222222121112221222121212221111122212112222111221111111111111111111111111111", "positions_angstrom": [[1.676, 1.3, 18.772], [8.084, 5.656, 6.666], [2.458, 1.23, 7.862], [1.262, 2.24, 11.16], [4.22, 6.28, 9.993], [4.621, 7.228, 5.571], [2.081, 3.03, 9.96], [8.967, 0.831, 7.25], [3.982, 7.004, 12.504], [5.766, 8.571, 10.696], [3.421, 3.441, 12.614], [7.81, 8.662, 6.867], [7.625, 8.585, 8.5], [8.126, 6.611, 10.66], [3.234, 6.253, 11.327], [6.16, 8.81, 9.196], [8.011, 5.58, 8.294], [2.859, 3.557, 5.833], [8.404, 7.239, 6.339], [8.036, 6.435, 12.308], [5.014, 1.647, 7.309], [9.033, 7.621, 12.818], [10.339, 2.809, 11.769], [6.356, 9.006, 6.235], [0.539, 3.223, 8.03], [4.599, 8.04, 8.034], [6.049, 2.231, 11.351], [9.208, 4.306, 10.118], [6.564, 6.635, 12.989], [5.016, 5.669, 5.985], [3.93, 6.607, 8.46], [5.612, 0.697, 11.723], [1.243, 7.379, 9.338], [2.892, 4.766, 11.802], [9.648, 1.973, 6.302], [4.716, 5.544, 7.563], [1.041, 0.783, 10.51], [10.43, 6.488, 9.018], [6.643, 5.344, 5.901], [5.637, 10.237, 8.824], [2.336, 6.854, 8.218], [2.965, 3.714, 7.444], [6.07, 1.26, 8.456], [7.604, 2.684, 11.657], [5.167, 7.401, 13.55], [10.417, 3.417, 6.512], [4.815, 8.59, 6.505], [9.076, 9.201, 12.414], [9.85, 0.458, 8.545], [9.878, 9.453, 11.019], [7.628, 9.718, 11.961], [2.402, 2.204, 12.28], [1.884, 7.037, 10.798], [3.967, 4.629, 5.238], [7.546, 1.38, 7.808], [0.984, 8.976, 9.11], [6.05, 9.675, 11.975], [3.644, 0.997, 6.72], [3.87, 9.921, 6.29], [9.304, 4.615, 6.281], [4.948, 3.178, 12.043], [1.226, 3.705, 5.529], [9.007, 5.798, 9.544], [8.939, 3.647, 11.58], [8.76, 9.914, 6.462], [3.258, 1.998, 5.473], [0.13, 10.189, 9.779], [5.378, 9.004, 13.238], [5.924, 2.238, 9.714], [7.708, 0.922, 15.937], [7.422, 8.712, 15.326], [2.073, 2.758, 8.397], [10.058, 2.368, 19.127], [3.334, 9.11, 22.94], [8.563, 3.724, 19.481], [8.687, 7.728, 21.022], [1.582, 7.996, 23.226], [1.567, 7.636, 21.094], [6.872, 6.086, 16.083], [6.848, 4.953, 19.112], [10.377, 0.642, 16.24], [8.658, 5.237, 20.887], [5.122, 2.519, 21.066], [7.007, 7.669, 19.071], [3.272, 1.202, 20.558], [3.442, 6.274, 20.548], [5.006, 10.497, 20.954], [10.332, 0.083, 24.328], [8.581, 4.181, 24.755], [5.08, 4.18, 24.762], [4.626, 7.244, 15.036], [8.584, 1.375, 24.704], [1.584, 9.435, 24.752], [10.282, 4.846, 18.987], [8.807, 6.64, 17.361], [4.276, 4.963, 16.088], [10.331, 9.111, 22.939], [8.581, 9.433, 24.754], [5.082, 6.623, 24.705], [3.333, 5.33, 24.331], [10.329, 1.333, 22.744], [3.334, 0.08, 24.331], [1.579, 6.625, 24.697], [8.539, 2.526, 21.15], [1.578, 1.376, 24.701], [10.41, 1.063, 20.649], [10.48, 6.227, 20.536], [2.921, 1.047, 16.033], [6.832, 0.081, 24.331], [3.334, 3.861, 22.94], [8.58, 2.745, 23.229], [5.33, 2.123, 14.944], [6.828, 3.862, 22.941], [3.334, 1.334, 22.749], [5.082, 9.432, 24.758], [1.366, 3.461, 19.023], [6.827, 6.584, 22.749], [1.694, 10.411, 21.028], [6.83, 9.112, 22.939], [1.512, 2.485, 21.061], [10.332, 6.583, 22.744], [8.581, 7.996, 23.228], [6.83, 5.33, 24.333], [1.711, 9.017, 19.535], [5.164, 7.704, 21.036], [8.532, 9.14, 19.542], [1.581, 9.16, 17.387], [5.066, 9.026, 19.462], [1.585, 4.183, 24.754], [3.333, 6.584, 22.747], [5.085, 1.374, 24.707], [8.512, 9.182, 17.448], [8.583, 6.622, 24.698], [3.556, 3.032, 16.004], [6.916, 6.322, 20.627], [10.333, 3.859, 22.939], [5.082, 7.994, 23.23], [1.584, 2.745, 23.227], [10.333, 5.331, 24.328], [6.761, 10.172, 19.181], [6.763, 1.088, 20.7], [8.323, 3.656, 17.324], [5.081, 2.744, 23.231], [6.83, 1.336, 22.747], [8.951, 9.967, 15.622], [8.67, 4.938, 12.574], [0.23, 7.469, 18.872], [3.472, 2.969, 19.334], [1.794, 5.14, 20.374], [8.546, 0.046, 20.967], [7.605, 3.792, 14.913], [4.207, 5.449, 18.594], [3.24, 3.646, 14.166], [5.268, 8.087, 17.394], [9.437, 10.052, 13.737], [0.256, 7.133, 16.903], [3.977, 6.516, 16.858], [8.494, 5.025, 16.122], [1.542, 0.494, 17.094], [5.244, 3.747, 19.376], [5.316, 3.034, 17.327], [6.796, 2.485, 19.24], [10.25, 8.384, 15.679], [6.688, 2.503, 16.007], [5.12, 5.103, 20.885], [3.467, 10.198, 19.076], [7.129, 7.773, 16.942], [3.319, 7.714, 19.155], [10.352, 9.968, 19.332], [2.106, 6.628, 16.714], [10.285, 5.548, 15.777], [1.935, 3.439, 17.114]]}, "structure_after_r2SCAN": {"cell_angstrom": [10.5, 10.5, 30.0], "elements": "O Si O Si O O O Si O O Si Si O O Si Si O Si O Si O O O O O O Si O O Si Si O Si O O O O O O O O O Si O Si Si Si Si O O O O O O O O Si Si O O O O Si Si O O Si O O O O Si O O Hf O Hf O O O O O O O Hf Hf O Hf O O O O O O O O O O O Hf O Hf O O O Hf Hf O Hf O Hf O O O O Hf O O O O O Hf Hf Hf O Hf O Hf O O O O O Hf Hf O Hf Hf Hf O Hf O Hf O Ta O O O O O O O O O O Ta Nb Ta Ta Ta O O O Nb O O Ta O O O O O", "tags": "1001101011100111000101100011100111001000000110010111100010001011001111101211211111111112221221112222222121112221222121212221111122212112222111221111111111111111111111111111", "positions_angstrom": [[3.342, 0.808, 18.455], [8.084, 5.656, 6.666], [2.458, 1.23, 7.862], [1.377, 2.233, 11.201], [4.24, 6.293, 10.001], [4.621, 7.228, 5.571], [2.142, 3.012, 9.958], [8.967, 0.831, 7.25], [4.141, 7.118, 12.467], [6.332, 8.805, 10.92], [3.667, 3.453, 12.601], [7.81, 8.662, 6.867], [7.625, 8.585, 8.5], [8.136, 6.585, 10.602], [3.304, 6.301, 11.382], [6.354, 8.956, 9.38], [8.011, 5.58, 8.294], [2.859, 3.557, 5.833], [8.404, 7.239, 6.339], [8.182, 6.465, 12.252], [5.014, 1.647, 7.309], [9.264, 7.6, 12.63], [10.485, 2.852, 11.782], [6.356, 9.006, 6.235], [0.539, 3.223, 8.03], [4.599, 8.04, 8.034], [6.233, 2.286, 11.322], [9.319, 4.296, 10.089], [6.726, 6.715, 12.892], [5.016, 5.669, 5.985], [3.93, 6.607, 8.46], [5.892, 0.778, 11.814], [1.254, 7.371, 9.353], [3.01, 4.836, 11.978], [9.648, 1.973, 6.302], [4.716, 5.544, 7.563], [1.075, 0.766, 10.558], [10.43, 6.488, 9.018], [6.643, 5.344, 5.901], [5.637, 10.237, 8.824], [2.336, 6.854, 8.218], [2.965, 3.714, 7.444], [6.07, 1.26, 8.456], [7.77, 2.723, 11.601], [5.367, 7.442, 13.507], [10.417, 3.417, 6.512], [4.815, 8.59, 6.505], [9.381, 9.204, 12.453], [9.85, 0.458, 8.545], [9.648, 9.529, 10.849], [7.942, 9.949, 12.722], [2.536, 2.284, 12.308], [1.924, 7.025, 10.809], [3.967, 4.629, 5.238], [7.546, 1.38, 7.808], [0.984, 8.976, 9.11], [6.409, 9.843, 12.297], [3.644, 0.997, 6.72], [3.87, 9.921, 6.29], [9.304, 4.615, 6.281], [5.08, 3.284, 11.782], [1.226, 3.705, 5.529], [9.032, 5.773, 9.529], [9.091, 3.677, 11.584], [8.76, 9.914, 6.462], [3.258, 1.998, 5.473], [0.139, 10.209, 9.771], [5.515, 9.07, 13.345], [6.028, 2.226, 9.7], [9.196, 0.532, 15.87], [8.799, 8.447, 15.2], [2.073, 2.758, 8.397], [11.732, 1.942, 18.796], [5.024, 8.64, 22.612], [10.212, 3.289, 19.1], [10.328, 7.25, 20.723], [3.272, 7.526, 22.898], [3.245, 7.195, 20.731], [8.513, 5.723, 15.504], [8.449, 4.515, 18.789], [11.941, 0.254, 15.876], [10.294, 4.768, 20.536], [6.83, 2.054, 20.744], [8.636, 7.215, 18.739], [4.948, 0.709, 20.251], [5.075, 5.815, 20.251], [6.716, 10.03, 20.609], [12.022, -0.387, 24.001], [10.271, 3.711, 24.427], [6.77, 3.71, 24.434], [5.063, 7.138, 15.003], [10.274, 0.905, 24.376], [3.274, 8.965, 24.424], [11.948, 4.418, 18.676], [10.339, 6.079, 17.057], [5.699, 4.709, 15.823], [12.021, 8.64, 22.611], [10.27, 8.962, 24.427], [6.771, 6.153, 24.377], [5.023, 4.86, 24.003], [12.019, 0.863, 22.416], [5.024, -0.39, 24.003], [3.269, 6.154, 24.37], [10.214, 2.054, 20.786], [3.268, 0.906, 24.373], [12.048, 0.628, 20.332], [12.107, 5.784, 20.223], [4.501, 0.696, 15.672], [8.522, -0.389, 24.003], [5.024, 3.391, 22.612], [10.27, 2.275, 22.901], [6.833, 1.895, 14.609], [8.518, 3.392, 22.613], [5.024, 0.864, 22.421], [6.772, 8.961, 24.43], [3.024, 3.022, 18.798], [8.516, 6.114, 22.421], [3.349, 9.951, 20.7], [8.519, 8.642, 22.611], [3.181, 2.015, 20.733], [12.021, 6.113, 22.416], [10.27, 7.526, 22.9], [8.52, 4.86, 24.005], [3.327, 8.6, 19.19], [6.804, 7.242, 20.685], [10.248, 8.635, 19.241], [3.146, 8.771, 17.016], [6.767, 8.587, 19.154], [3.274, 3.712, 24.426], [5.023, 6.114, 22.419], [6.775, 0.904, 24.379], [10.266, 8.588, 17.133], [10.273, 6.152, 24.371], [5.074, 2.728, 15.729], [8.556, 5.85, 20.312], [12.023, 3.389, 22.612], [6.772, 7.524, 22.902], [3.273, 2.275, 22.899], [12.023, 4.86, 24.0], [8.468, 9.696, 18.827], [8.481, 0.635, 20.353], [9.893, 3.301, 16.946], [6.771, 2.273, 22.903], [8.52, 0.866, 22.419], [10.467, 9.596, 15.41], [8.82, 4.986, 12.522], [1.641, 7.132, 18.612], [5.131, 2.451, 19.04], [3.425, 4.684, 20.128], [10.225, -0.45, 20.655], [9.274, 3.256, 14.504], [5.717, 4.927, 18.383], [4.059, 3.351, 14.135], [6.83, 7.466, 17.041], [10.5, 9.806, 13.475], [1.651, 6.828, 16.591], [5.264, 6.162, 16.78], [10.086, 4.601, 15.643], [3.133, 0.133, 16.745], [6.882, 3.288, 19.106], [6.915, 2.73, 17.009], [8.45, 2.029, 18.875], [11.768, 8.052, 15.226], [8.236, 2.138, 15.706], [6.77, 4.639, 20.61], [5.125, 9.699, 18.771], [8.694, 7.26, 16.638], [4.922, 7.222, 18.76], [12.002, 9.592, 18.983], [3.356, 6.034, 16.793], [11.798, 5.285, 15.284], [3.499, 2.934, 16.871]]}, "run_times": ["melt and quench of 2 cells with the learned potential PET-MAD, 64 runs (172 atoms): 3,466 to 6,627 s each on 4 vCPUs (AMD EPYC, Intel Xeon).", "r²SCAN relaxation, 128 runs (172 atoms): 137 to 808 s each on 16 vCPUs (AMD EPYC, Intel Xeon).", "HSE06 single point, 4 runs (172 atoms): 474 to 618 s each on 16 vCPUs (AMD EPYC)."]}